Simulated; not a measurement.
{"formula": "Fe2RhIr6", "space_group": "P-1", "property": "magnetic moments under pressure", "method": {"name": "r²SCAN, from cells of slightly less and more volume with the shape and atoms relaxed, at 0 K", "program": "dft", "known_error": "In our tests of r²SCAN on three strongly magnetic metals, the net moment's fall with pressure was within 12% of the measured one in two of them, but three times too small in YFe₂, and in 29 crystals whose d ln m/d ln V was 1 or more, another meta-GGA found no magnetic order in half, and typically differed by a factor of two in the rest."}, "notes": ["The values leave out spin–orbit coupling.", "The remaining notes are on the crystal's structure and ground state.", "r²SCAN puts the magnetic metals Cr, Fe and Co too low in energy beside many of their compounds, so one that has been made can seem unstable, most of all where that element is among its competing phases.", "r²SCAN can give a metal moments that are too large, or that the real one lacks, and can choose the wrong order."], "structure": {"cell": {"a": 4.665, "b": 4.682, "c": 6.732, "alpha": 83.37, "beta": 76.52, "gamma": 59.94}, "sites": [["Fe", "2i", 0.4475, 0.6636, 0.6641], ["Rh", "1a", 0, 0, 0], ["Ir", "2i", 0.1128, 0.337, 0.6644], ["Ir", "2i", 0.2222, 0.9999, 0.3363], ["Ir", "2i", 0.3353, 0.3342, 0.9947]], "relaxed_in": "r²SCAN", "starting_structure": "a calculated one from the Alexandria database"}, "values": {"log_moment_slope_with_log_volume": 0.9, "hydrostatic_bulk_modulus_GPa": 301}, "ground_state": {"method": "r²SCAN", "program": "dft", "energy_above_hull_meV_per_atom": 63, "magnetic_order": "antiferromagnetic"}, "notes_on_the_results": {"notes": ["With 2% less and more volume (steps of 0.02 in ln V), and the shape and atoms relaxed, in the same magnetic order, the pressure changes by +6.31 and −5.72 GPa, which is a bulk modulus of 301 GPa. Each 1% of volume changes a by 0.33%, b by 0.36% and c by 0.31%, and the angles too.", "The integral of the spin density's size, which is 0.83 μB per atom, changes by −1.87% when squeezed and by +1.75% when stretched, so d ln m/d ln V is 0.90."]}, "run_times": {"this_property": ["r²SCAN relaxation in a fixed cell, 9 runs (18 atoms, 396 k-points, spin-polarised): from 4.2 min (2 steps) to 11 min (4 steps) on 16 vCPUs (Intel Xeon), summing to 58 min."]}}